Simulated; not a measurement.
{"formula": "Na3NpGe2Te6", "space_group": "C2/m", "property": "electric field gradients and quadrupole couplings", "method": {"name": "r²SCAN+rVV10", "program": "dft", "known_error": "In our tests on 74 crystals, none a known magnet or with a U, 83 quadrupole couplings lay typically 10% from the measured ones, but small ones can be far off, and in four salts with nearly degenerate d orbitals Fe's Mössbauer splittings were mostly 1.6 to 3 times too large."}, "notes": ["The gradients are for atoms at rest. Vzz is the tensor's principal value of largest size. A coupling is the size of eQVzz/h, for the isotope's tabulated quadrupole moment Q (Stone, IAEA, INDC(NDS)-0833, 2021). A site's number counts its element's sites in the structure's order.", "Spin–orbit coupling is left out, which can move the gradients at and beside Np and Te. In our tests it moved some heavy elements' by next to nothing, and Bi's in Bi₂Se₃ by over half.", "The gradients are those of the magnetic state, whose order, uneven filling of the orbitals or slight distortion can give a site a gradient or an asymmetry that the structure's symmetry forbids. Where it makes a site's atoms differ, the largest is given. An NQR line leaves out the hyperfine field of that order, which would split it.", "The remaining notes are on the crystal's structure and ground state.", "A partly filled 5f shell has several states in r²SCAN, and a calculation can end in one that is up to 0.1 eV per atom above the lowest, with another gap and another ranking of the magnetic orders. In our tests, r²SCAN's volumes for metals with moments on uranium, plutonium or americium ran from 6% too small to 15% too large.", "The ground state's moments on neptunium are the spins alone, without the orbital moments that spin–orbit coupling brings. The real moments on neptunium, and their order, may be quite different, and in many such metals they vanish.", "r²SCAN+rVV10 can give a metal moments that are too large, or that the real one lacks, and can choose the wrong order."], "caution": "Some of these results are doubtful; see the notes after them.", "structure": {"cell": {"a": 7.485, "b": 12.942, "c": 7.758, "beta": 108.73}, "sites": [["Na", "2a", 0, 0, 0], ["Na", "4g", 0, 0.3335, 0], ["Np", "2d", 0, 0.5, 0.5], ["Ge", "4h", 0, 0.1667, 0.5], ["Te", "4i", 0.2354, 0, 0.7248], ["Te", "8j", 0.2447, 0.3301, 0.7246]], "relaxed_in": "r²SCAN+rVV10", "starting_structure": "a calculated one from the Alexandria database"}, "values": {"sites": {"Na1": {"Vzz_1e21_V_per_m2": -0.22, "asymmetry": 0.61, "Vzz_axis": "along c", "isotope": "23Na", "quadrupole_coupling_size_MHz": 0.552, "highest_NQR_line_MHz": 0.293}, "Na2": {"Vzz_1e21_V_per_m2": -0.2, "asymmetry": 0.4, "Vzz_axis": "at 47° to its shortest bond (to Te)", "isotope": "23Na", "quadrupole_coupling_size_MHz": 0.505, "highest_NQR_line_MHz": 0.259}, "Np": {"Vzz_1e21_V_per_m2": null}, "Ge": {"Vzz_1e21_V_per_m2": -0.98, "asymmetry": 0.0, "isotope": "73Ge", "quadrupole_coupling_size_MHz": 4.64, "highest_NQR_line_MHz": 0.774}, "Te1": {"Vzz_1e21_V_per_m2": -21.1, "asymmetry": 0.11}, "Te2": {"Vzz_1e21_V_per_m2": -21.0, "asymmetry": 0.13}}}, "ground_state": {"method": "r²SCAN+rVV10", "program": "dft", "energy_above_hull_meV_per_atom": 89, "magnetic_order": "ferromagnetic", "kind_of_order_is_decided_in_this_method": false}, "notes_on_the_results": {"notes": ["In 10²¹ V/m², Vzz comes out as +6.65 (asymmetry 0.01) at Np. That isn't given as a value, since the f shell may be partly filled, and this calculation can't be relied on for which of its orbitals are filled.", "At Ge, Te1 and Te2, a coarser mesh of k-points may change the gradient by up to a quarter, or by 0.04 × 10²¹ V/m² where it is small.", "The remaining notes are on the crystal's structure and ground state.", "The magnetic order is undecided, since the orders that were compared may have ended in different structures or states.", "The ground state's Fermi level lies about 0.3 eV below a gap of about 0.4 eV, with 1 hole between them for every 12 atoms. DFT can miss strong correlation in the 5f bands of neptunium, so the real states at the Fermi level may be quite different."]}, "run_times": {"this_property": ["r²SCAN+rVV10 single point with electric field gradients, 2 runs (12 atoms, spin-polarised): 2.5 min (256 k-points) and 3.9 min (525 k-points) on 16 vCPUs (Intel Xeon)."]}}